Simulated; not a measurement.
{"formula": "Ag2ZnSnS4", "space_group": "I-4", "property": "lattice thermal conductivity", "of": {"temperature_K": 300}, "method": {"name": "the phonons' Boltzmann equation with three-phonon, four-phonon and isotope scattering, and wave-like tunnelling between branches, on forces from r²SCAN", "program": "The DFT code, phono3py 4.13 and FourPhonon 1.3, with our own scripts for the force constants", "known_error": "In our test of r²SCAN near 300 K on 44 crystals that are bonded in three dimensions, it lay typically 13% above single crystals' measured values and 50% above polycrystals', and one in ten was off by a factor of 2."}, "notes": ["The crystal is taken as perfectly ordered, and any mixing of its elements on one kind of site, as in a solid solution, would usually lower the conductivity, and greatly if their masses differ widely.", "The conductivity is a mean over directions, for the perfect lattice as it is at 0 K, whether or not that survives to this temperature.", "The force constants were fitted to the forces in 178 randomly displaced supercells, with Born charges found by perturbation theory with r²SCAN.", "The strongest bonds set the cubic forces' share, which says little of a loosely held atom.", "The carriers' medians are weighted by the heat that each mode carries, and that of the free path needn't be the product of the other two. These medians follow whichever modes still carry the heat, so more scattering can raise them.", "Branches are counted from the lowest at each wavevector.", "The phonons' mesh has 1,210 wavevectors, and a listed mode's share of the heat is that of all its equivalent wavevectors together. The modes nearest Γ also stand for the longer waves that the mesh misses, so their shares, and those of the lowest frequencies, depend on the mesh. The four-phonon rates are sampled at random, so the lifetime and share of a mode that is scattered mostly that way can be far off.", "Tunnelling between branches is in the conductivity, and is left out of the shares of the heat and of the medians.", "The grains' walls are taken to scatter every phonon. The values by axis within one grain have the bulk crystal's tunnelling.", "An element's sites are numbered in the order in which the structure lists them.", "Wavevectors q are in the reciprocal axes of the conventional cell.", "The values leave out spin–orbit coupling.", "The remaining notes are on the crystal's structure and ground state.", "r²SCAN puts Cu's and Ag's filled d levels too high, so such a compound's gap is typically 0.6 to 1.1 eV too narrow, and can close."], "values": {"conductivity_W_per_m_K": 0.82, "conductivity_by_axis_W_per_m_K": {"a": 0.84, "b": 0.84, "c": 0.77}, "isotopically_pure_conductivity_W_per_m_K": 0.82, "conductivity_in_100_nm_grains_W_per_m_K": 0.67, "conductivity_by_axis_within_one_100_nm_grain_W_per_m_K": {"a": 0.69, "b": 0.69, "c": 0.62}, "frequency_below_which_heat_is_carried_in_100_nm_grains_cm-1": {"50%": 35, "90%": 101}, "percent_of_heat_by_the_lowest_three_branches_in_100_nm_grains": 57, "lattice_thermal_diffusivity_mm2_per_s": 0.49, "isochoric_heat_capacity_MJ_per_m3_K": 1.66, "heat_carriers": {"median_free_path_nm": 11, "median_speed_km_per_s": 1.5, "median_lifetime_ps": 8.2, "percent_of_heat_capacity_that_carries_half_the_heat": 0.98}, "frequency_below_which_heat_is_carried_cm-1": {"50%": 30, "90%": 97}, "percent_of_heat_by_frequency_cm-1": {"0 to 20": 27, "20 to 40": 37, "40 to 60": 17, "60 to 80": 4, "80 to 100": 7, "100 to 120": 2, "120 to 140": 1, "over 140": 5}, "percent_of_heat_by_branch": {"1": 29, "2": 23, "3": 12, "4": 5, "5": 8, "6": 4, "7 to 24": 19}, "modes_that_carry_the_most_heat": [{"branch": 2, "at": "q = (1/11, 0, 0)", "equivalent_wavevectors": 4, "frequency_cm-1": 11, "speed_km_per_s": 2.0, "lifetime_ps": 78, "percent_of_heat": 5.6}, {"branch": 1, "at": "q = (1/11, 0, 1/5)", "equivalent_wavevectors": 8, "frequency_cm-1": 11, "speed_km_per_s": 1.4, "lifetime_ps": 68, "percent_of_heat": 4.5}, {"branch": 3, "at": "q = (0, 0, 1/5)", "equivalent_wavevectors": 2, "frequency_cm-1": 23, "speed_km_per_s": 3.6, "lifetime_ps": 27, "percent_of_heat": 3.8}, {"branch": 1, "at": "q = (1/11, 0, 0)", "equivalent_wavevectors": 4, "frequency_cm-1": 10, "speed_km_per_s": 2.0, "lifetime_ps": 48, "percent_of_heat": 3.3}, {"branch": 3, "at": "q = (1/11, 0, 0)", "equivalent_wavevectors": 4, "frequency_cm-1": 21, "speed_km_per_s": 3.9, "lifetime_ps": 12, "percent_of_heat": 3.3}, {"branch": 1, "at": "q = (1/11, 1/11, 1/5)", "equivalent_wavevectors": 8, "frequency_cm-1": 15, "speed_km_per_s": 1.6, "lifetime_ps": 28, "percent_of_heat": 2.1}, {"branch": 2, "at": "q = (1/11, 0, 1/5)", "equivalent_wavevectors": 8, "frequency_cm-1": 19, "speed_km_per_s": 2.0, "lifetime_ps": 14, "percent_of_heat": 2.1}, {"branch": 2, "at": "q = (1/11, 1/11, 1/5)", "equivalent_wavevectors": 8, "frequency_cm-1": 16, "speed_km_per_s": 1.6, "lifetime_ps": 20, "percent_of_heat": 1.5}], "heat_capacity_weighted_anharmonic_linewidth_percent_of_frequency": 3.5, "that_linewidth_without_four_phonon_scattering_percent": 2.3, "cubic_forces_at_classical_thermal_displacements_percent_of_harmonic": 23, "four_phonon_percent_of_heat_carrying_phonons_scattering": 37, "tunnelling_percent_of_conductivity": 13}, "structure": {"cell": {"a": 5.818, "c": 10.861}, "sites": [["Ag", "2a", 0, 0, 0], ["Ag", "2c", 0, 0.5, 0.25], ["Zn", "2b", 0, 0, 0.5], ["Sn", "2d", 0, 0.5, 0.75], ["S", "8g", 0.2238, 0.2448, 0.6213]], "relaxed_in": "r²SCAN", "starting_structure": "a calculated one from the Alexandria database"}, "ground_state": {"method": "r²SCAN", "program": "dft", "energy_above_hull_meV_per_atom": 0, "magnetic_order": "none"}, "notes_on_the_results": {"notes": ["The conductivity would be 72% higher without four-phonon scattering, and 1% lower in the relaxation-time approximation.", "Our own correction for the longest sound waves, which phono3py's mesh samples poorly, gives 11% of the conductivity.", "Tunnelling isn't calculated again for the mean values without four-phonon scattering, with one isotope of each element and in grains, but is held at 0.11 W/(m K).", "By the fitted force constants, the lowest optical mode at Γ is 32 cm⁻¹, moving the atoms mostly perpendicular to c, with 81% of its kinetic energy on Ag (42% on Ag2 and 39% on Ag1) and 13% on S; and the lowest mode of the waves that double the cell, at q = (1/2, 0, 1/2), is 31 cm⁻¹, with 64% of its kinetic energy on Ag (40% on Ag1 and 24% on Ag2), 15% on S and 13% on Sn. Under 40 cm⁻¹ the fit can be off by tens of cm⁻¹, and can hide a weak instability.", "A separate calculation of its harmonic spectrum, by frozen waves, found no imaginary mode at its own wavevectors."]}, "run_times": {"this_property": ["Drawing of randomly displaced supercells: 2 s on 4 vCPUs (AMD EPYC).", "r²SCAN single point, 100 runs: from 8 s to 20 s (both of those: 40 atoms, 2×2×2 k-mesh) on 16 vCPUs (AMD EPYC), summing to 20 min.", "r²SCAN single point, 82 runs: from 12 s (24 atoms, 9 k-points) to 29 s (32 atoms, 9 k-points) on 4 vCPUs (AMD EPYC), summing to 27 min.", "r²SCAN DFPT permittivity and Born charges with their ground state (8 atoms, 128 k-points, 432-point k-mesh for the density and further k-points of its own for the field's response): 83 s on 16 vCPUs (AMD EPYC).", "phono3py and FourPhonon, phonon Boltzmann transport with three-phonon scattering and randomly sampled four-phonon processes, after a fit of force constants to given forces (8 atoms, 1,210 three-phonon q-points): 2.5 min on 16 vCPUs (AMD EPYC).", "Together these used 8.1 vCPU-hours."]}}